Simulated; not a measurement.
{"formula": "YPd6Zn6", "space_group": "Immm", "property": "orbital make-up of the electronic states", "method": {"name": "r²SCAN, with Löwdin's projections of the states", "program": "our DFT code", "known_error": "In our tests on 61 crystals, our DFT code and VASP agreed within 0.05 eV on a centre and 1 point on a share nine times in ten, but another choice of orbitals often changes a share by 10 to 60% of itself, and typically moves a centre by 0.1 eV, or by 0.3 for an early metal's d and 0.7 for a metal's p."}, "notes": ["Our DFT code projects the states on free atoms' orbitals, made orthogonal by Löwdin's method, and our own script averages over energy, so counts and shares are approximate.", "A shell's centre is the mean energy of the middle 80% of its filled states, over all its element's atoms, and its marks are the means around their 10% and 90% points. Its count includes its share of the bonds, so a formally empty shell has one too.", "In our tests against measurement (in arXiv:1505.05245 and arXiv:2007.11150), r²SCAN put the d states of Zn and Cd 1.6 to 3.2 eV too high.", "Energies are from the Fermi level, and states are counted down to −12 eV, or −17 for Y 4d and Zn 3d. A shell may have gaps between its marks, so its centre is a mean and needn't be a level. Weight in a distant band can pull a mark far out, and the centre too.", "Densities of states are of both spins, and are converged to about 5%, except beside narrow peaks and in dips. Those at the Fermi level are averaged over about 0.1 eV, so beside a steep edge they take in its tail.", "The d shell of Y is wide enough to take in part of the neighbours' states, so its weight in the filled states and at the Fermi level can be too high."], "caution": "Some of these results are doubtful; see the notes after them.", "values": {"filled_shells": {"Y 4d": {"electrons_per_atom": 2.1, "centre_eV": -3.01, "lower_mark_eV": -6.6, "upper_mark_eV": -0.4}, "Pd 4d": {"electrons_per_atom": 9.5, "centre_eV": -3.04, "lower_mark_eV": -4.8, "upper_mark_eV": -1.7}, "Zn 3d": {"electrons_per_atom": 10.0, "centre_eV": -7.59, "lower_mark_eV": -8.2, "upper_mark_eV": -7.0}}, "states_at_the_fermi_level_per_eV_per_atom": 0.38, "mean_states_per_eV_per_atom_in_ranges_from_the_fermi_level": {"−1.5 to 0 eV": 0.38, "−0.3 to 0 eV": 0.35, "0 to 0.3 eV": 0.34, "0 to 1.5 eV": 0.36}, "shares_at_the_fermi_level_percent": {"Pd 4d": 26, "Y 4d": 16, "Zn 3d": 1, "the rest": 57}, "states_at_the_fermi_level_per_eV_per_atom_of_its_element": {"Y 4d": 0.79, "Pd 4d": 0.21, "Zn 3d": 0.012}}, "structure": {"cell": {"a": 5.164, "b": 8.725, "c": 8.742}, "sites": [["Y", "2a", 0, 0, 0], ["Pd", "4g", 0, 0.3439, 0], ["Pd", "4i", 0, 0, 0.34], ["Pd", "4j", 0.5, 0, 0.1828], ["Zn", "4h", 0, 0.2588, 0.5], ["Zn", "8k", 0.25, 0.25, 0.25]], "relaxed_in": "r²SCAN", "starting_structure": "a calculated one from the Alexandria database"}, "ground_state": {"method": "r²SCAN", "program": "our DFT code", "energy_above_hull_meV_per_atom": 58, "magnetic_order": "none"}, "notes_on_the_results": {"notes": ["Within 1.5 eV of the Fermi level the density of states, per eV and atom and averaged over about 0.1 eV, is highest (0.72) at the lower end of that range. Within 1.5 eV of the Fermi level it is lowest (0.25) at −0.65 eV.", "The rest of the states lies in shells that aren't named, such as most elements' outer s, or in no orbital, as between the atoms. At the Fermi level it is so large that the named shells are a poor description. Most metals' empty p shells aren't projected on, so their neighbours' counts and shares take in part of that weight."]}, "run_times": {"this_property": ["Our DFT code, r²SCAN single point with density of states (13 atoms, 8×8×8 k-mesh, 15×15×15 k-mesh for the density of states): 2.3 min on 16 vCPUs (Intel Xeon)."]}}